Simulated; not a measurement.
{"formula": "Ba4Bi3MgO12", "space_group": "Im-3m", "property": "orbital make-up of the electronic states", "method": {"name": "r²SCAN, with Löwdin's projections of the states", "program": "our DFT code", "known_error": "In our tests on 61 crystals, our DFT code and VASP agreed within 0.05 eV on a centre and 1 point on a share nine times in ten, but another choice of orbitals often changes a share by 10 to 60% of itself, and typically moves a centre by 0.1 eV, or by 0.3 for an early metal's d and 0.7 for a metal's p."}, "notes": ["Our DFT code projects the states on free atoms' orbitals, made orthogonal by Löwdin's method, and our own script averages over energy, so counts and shares are approximate.", "A shell's centre is the mean energy of the middle 80% of its filled states, over all its element's atoms, and its marks are the means around their 10% and 90% points. Its count includes its share of the bonds, so a formally empty shell has one too.", "What a shell has below the lowest energy that is counted, as in the 2s bands of N, O and F, is left out, so its count can be short.", "Energies are from the Fermi level, and states are counted down to −12 eV, or −17 for Ba 5p and Bi 6s. A shell may have gaps between its marks, so its centre is a mean and needn't be a level. Weight in a distant band can pull a mark far out, and the centre too.", "Densities of states are of both spins, and are converged to about 5%, except beside narrow peaks and in dips. Those at the Fermi level are averaged over about 0.1 eV, so beside a steep edge they take in its tail.", "The rest of the states lies in shells that aren't named, such as most elements' outer s, or in no orbital, as between the atoms. Most metals' empty p shells aren't projected on, so their neighbours' counts and shares take in part of that weight.", "The empty d shell of Ba is projected on for the shares, and not for the counts.", "The d shell of Ba is wide enough to take in part of the neighbours' states, so its weight at the Fermi level can be too high.", "These states are calculated without spin–orbit coupling, which would split Ba 5p and Bi 6p."], "caution": "The crystal's structure or ground state is in some doubt; see the notes after the results.", "structure": {"cell": {"a": 8.501}, "sites": [["Ba", "8c", 0.25, 0.25, 0.25], ["Bi", "6b", 0, 0.5, 0.5], ["Mg", "2a", 0, 0, 0], ["O", "12d", 0.25, 0, 0.5], ["O", "12e", 0.2533, 0, 0]], "relaxed_in": "r²SCAN", "starting_structure": "a calculated one from the Materials Project"}, "values": {"filled_shells": {"Ba 5p": {"electrons_per_atom": 5.9, "centre_eV": -12.32, "lower_mark_eV": -12.5, "upper_mark_eV": -11.9}, "Bi 6s": {"electrons_per_atom": 1.1, "centre_eV": -9.93, "lower_mark_eV": -11.6, "upper_mark_eV": -3.6}, "Bi 6p": {"electrons_per_atom": 1.1, "centre_eV": -5.51, "lower_mark_eV": -7.5, "upper_mark_eV": -3.5}, "O 2p": {"electrons_per_atom": 5.1, "centre_eV": -3.25, "lower_mark_eV": -5.9, "upper_mark_eV": -2.0}}, "states_at_the_fermi_level_per_eV_per_atom": 0.084, "mean_states_per_eV_per_atom_in_ranges_from_the_fermi_level": {"−1.5 to 0 eV": 0.033, "−0.3 to 0 eV": 0.066, "0 to 0.3 eV": 0.11, "0 to 1.5 eV": 0.099}, "shares_at_the_fermi_level_percent": {"O 2p": 63, "Bi 6s": 26, "Bi 6p": 3, "the rest": 8}, "states_at_the_fermi_level_per_eV_per_atom_of_its_element": {"Ba 5d": 0.002, "Bi 6s": 0.15, "Bi 6p": 0.016, "O 2p": 0.087}}, "ground_state": {"method": "r²SCAN", "program": "our DFT code", "energy_above_hull_meV_per_atom": 14, "magnetic_order": "none"}, "notes_on_the_results": {"notes": ["Within 1.5 eV of the Fermi level the density of states, per eV and atom and averaged over about 0.1 eV, is highest (0.17) at +0.75 eV. It stays above half of that from +0.53 to +1.08 eV. Within 1.5 eV of the Fermi level it is lowest (0.007) at −1.45 eV.", "The remaining notes are on the crystal's structure and ground state.", "By the formula's charges, its Bi has a partly filled s shell, so in the real crystal those ions may split into two valences and open a gap. In our tests BaBiO₃, SrBiO₃ and BiO₂ were metals with one Bi site, but had gaps in lower forms with two."]}, "run_times": {"this_property": ["Our DFT code, r²SCAN single point with density of states, 2 runs (20 atoms, 6×6×6 k-mesh, 11×11×11 k-mesh for the density of states): 18 to 20 s each on 16 vCPUs (AMD EPYC).", "Of these, the runs added for the analysis of the shells (methods run: r²SCAN) used 5.3 vCPU-minutes.", "Of these, the runs added for the analysis of the Fermi level (methods run: r²SCAN) used 4.8 vCPU-minutes.", "A calculation may also rest on runs that weren't added for it."]}}